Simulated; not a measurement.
{"step": "HCOOH* + O* → HCOO* + OH*", "covered_by": "O*, 10 in the cell, or 9.8 a nm²", "face": "Ru(0001)", "about": "Part of a network of reactions for the thermal atomic layer deposition of Ru on itself. The slab was cut from the crystal at rev-vdW-DF2's lattice (a = 2.711, c = 4.276 Å), and is 6.4 Å thick, with its lowest 50% of atoms held. In rev-vdW-DF2's tests of this slab with Cl, CO and an adatom, a finer k-mesh than the energies' moved an energy of adsorption by up to 0.01 eV (0.5%), a wider cell (where the site was the same) by 0.01 eV (0.6%), and more held layers by 0.07 eV (3.3%), where the percentages are of those energies' mean size.", "method": "Plane-wave PAW DFT in our DFT code. rev-vdW-DF2 made the structures and vibrations, from starts that learned potentials proposed, and r²SCAN+rVV10, optB88-vdW and RPBE are single points on those structures. optB88-vdW is close kin to rev-vdW-DF2, so their agreement shows little. RPBE has no dispersion, so it binds large fragments too weakly, to the slab and to each other. A star marks what is adsorbed. Energies are electronic, with no zero-point energy unless they say so. PET-MAD ran with D3 dispersion. The slab is Ru64, with its lowest 32 atoms held, in a cell of 1.02 nm² by 25 Å, with a dipole correction. Its k-mesh is 2×2 shifted for structures and 3×3 shifted for energies, which are extrapolated from a Gaussian smearing of 0.2 eV. Each energy had a search for lower electronic states. rev-vdW-DF2's also tested for a magnet, and the other methods have spin only where it found one. In a bond or a structure the slab's atoms are marked (s) and the layer's (l), and z is from the slab's highest atom under the layer alone. Atoms count as bonded within 1.22 times the sum of their covalent radii plus 0.1 Å, and hollows of different stacking aren't told apart. Wavenumbers are with the slab held still, so by the reduced mass the stretch of a bond to one of its atoms is too low, by up to about half where that atom is much the lighter. The layer is held still too, so the stretch of a heavy atom's bond to one of its light atoms can be several times too low. The layer's copies are spectators, and whatever the equation names is added to them. Every structure has that same count, which stay whole on the slab but are arranged anew, and its energy is taken against the layer alone, as its own search arranged it, which needn't be the lowest way. What is added can squeeze the spectators into the rest of a small cell, which can cost more than on a wide face at this coverage. Only a metal atom that is added, bare or in a complex, may bond to spectators, and not if one of its ligands is their like. Any other bond to one counts as another species, and so as another step. Whether such a layer would form, or last at a process's temperature, isn't tested here. Each reactant and product is at its lowest found, in a cell of its own with the whole layer.", "the_layer_alone_in_rev-vdW-DF2": {"copies_by_their_bonds": {"O to 3 Ru": 10}}, "search": "The learned potential PET-MAD began 18 scans and 40 guesses with the bonds half made, tried tops in 80 further arrangements of the spectators, and refined the lowest. DFT tried 3 of its lowest paths, and a lower one may exist. Moves between sites, of the spectators too, are taken to be faster than the step.", "known_errors": ["Against 15 barriers of small molecules on Ru, Rh, Ir and NiAl, derived from measurements (three are those of functionals that match molecular beams, one of them RPBE), the mean absolute error was 0.41 eV (46% of the mean size) in rev-vdW-DF2, 0.50 (55%) in r²SCAN+rVV10, 0.35 (39%) in optB88-vdW and 0.16 (18%) in RPBE. On average rev-vdW-DF2 put the 7 from the gas 0.56 eV (77%) too low, the 5 splittings on the surface 0.29 eV (31%) too low and the 3 recombinations 0.28 eV (22%) too high. In rev-vdW-DF2, 29 differences between them of over 0.2 eV (0.87 on average) were 58% off, and 86% had the right sign. So rev-vdW-DF2 missed our pass mark (0.2 eV and 25%, with differences under 50% off and 85% right in sign). RPBE met it. Trends between faces are barely tested. No measured case had a halogen, a precursor or a large ligand, or was on Mo or a silicide.", "That check is of clean faces. Among spectators only two values were checked, water's binding among O on Ru and CO's barrier to burning among O on Rh (with 0.44 of a layer, against the measured 0.5), and the mean absolute error was 0.18 eV (20% of the mean size) in rev-vdW-DF2, 0.33 (37%) in r²SCAN+rVV10, 0.18 (21%) in optB88-vdW and 0.27 (30%) in RPBE. These are too few for a pass.", "A lower arrangement may exist. A fragment that is no step's reactant has seldom had such a start.", "Of 161 random states and tops on covered faces, a search twice as long from another seed found one lower by over 0.1 eV for 29 (18%), by 1.12 eV at most, and only a higher one for 25. It found one for 1 of the 2 that had none.", "In 14 random cases with no spin in the narrower cells, VASP's r²SCAN+rVV10 gave the saddles' heights over their two ends within 0.008 eV of this program's on average (1.0% of their mean size), and 0.04 eV at worst."], "outcome": "The top is a saddle that was converged on DFT's forces, with a negative curvature along its mode. DFT relaxations from its two sides gave the structures before and after it. Those could stop at 0.05 eV/Å, so either may be a shelf and no true minimum. The saddle's mode hardly changes the reacting O–H or H–O distance, so it's mainly another motion, such as a turn, a slide or an approach to the slab.", "top_above_the_products_eV": {"covered": {"rev-vdW-DF2": 0.84, "r²SCAN+rVV10": 0.84, "optB88-vdW": 0.83, "RPBE": 0.81, "range": "0.03 eV, 4% of their mean size (0.01 eV without RPBE)"}, "clean": {"r²SCAN+rVV10": 0.96, "optB88-vdW": 0.81, "RPBE": 0.64}}, "rise_of_the_top_from_the_clean_face_eV": {"r²SCAN+rVV10": 0.55, "optB88-vdW": 0.71, "RPBE": 1.02, "signs": "agree"}, "rates": {"about": "By transition-state theory, at kT/h over the highest in free energy of the top and the two sides, with no tunnelling, diffusion or count of equivalent paths. Where two fragments meet, a constant is per site, and is to be multiplied by both coverages. The adsorbate's atoms vibrate harmonically on a rigid slab, with imaginary modes and those under 50 cm⁻¹ raised to that, which understates the entropy of what is loosely bound. They leave out the layer's own vibrations and the entropy of its arrangements. The reactants apart have no energy here, so no rise to them is counted.", "°C": [200, 300, 400], "backward": {"rev-vdW-DF2_zero_point_change_to_the_top_eV": 0.0, "rev-vdW-DF2_prefactor_over_the_top_at_300_°C_per_s": "3.4e+12", "log10_rate_constant_per_s": {"rev-vdW-DF2": [3.6, 5.1, 6.2], "r²SCAN+rVV10": [3.6, 5.1, 6.2], "optB88-vdW": [3.7, 5.3, 6.3], "RPBE": [3.9, 5.4, 6.4], "range": [0.3, 0.3, 0.2], "range_without_RPBE": [0.1, 0.2, 0.1]}}}, "in_rev-vdW-DF2": {"apart": {"OH*": "O to 3 Ru", "HCOO*": "O to 1 Ru (×2)"}, "along_the_path": {"before": {"eV_against_the_top_on_the_structures_mesh": -0.7, "parting_O4–H5_Å": 1.03, "forming_H5–O6_Å": 1.53, "bonded": "O to 1 Ru; O to 3 Ru"}, "top": {"eV_against_the_top_on_the_structures_mesh": 0.0, "parting_O4–H5_Å": 1.57, "forming_H5–O6_Å": 1.01, "bonded": "O to 1 Ru; O to 2 Ru"}, "after": {"eV_against_the_top_on_the_structures_mesh": -0.13, "parting_O4–H5_Å": 2.36, "forming_H5–O6_Å": 0.98, "bonded": "O to 1 Ru (×2); O to 3 Ru"}}, "at_the_top": {"bonds_to_the_slab_Å": {"O1–Ru(s)": [2.05], "O6–Ru(s)": [2.05, 2.07]}, "own_bonds_Å": {"O1–C2": 1.29, "C2–H3": 1.11, "C2–O4": 1.24, "H5–O6": 1.01}, "bader_charge_e": -0.9, "bader_charges_e": {"O1": -1.08, "C2": 1.59, "H3": 0.09, "O4": -1.15, "H5": 0.63, "O6": -0.98}, "work_function_eV": {"the_layer_alone": 6.38, "with_it": 6.1}, "wavenumbers_cm-1": "15i 103 133 148 252 325 350 363 517 713 864 943 984 1269 1324 1517 2924 2984", "to_the_nearest_spectators_Å": ["O4–O(l) 2.61", "O6–O(l) 2.75", "O6–O(l) 2.75"], "structure_Å": "O1 0.00 0.00 1.92; C2 0.31 -0.86 2.83; H3 0.25 -0.45 3.86; O4 0.66 -2.04 2.66; H5 -0.19 -3.26 2.14; O6 -0.82 -3.76 1.54; Ru(s) 0.02 -0.14 -0.12; Ru(s) 0.02 -4.76 -0.05; Ru(s) -1.23 -2.53 -0.07; O(l) 2.70 -1.62 1.08; O(l) -0.04 -6.37 1.11; O(l) -2.53 -1.65 1.13"}}, "notes": ["Either they attract, or a lower state of one was missed, so no energy or rate is taken from theirs."], "run_times": ["a search for a fragment's layers with the learned potential PET-MAD (82 atoms): 707 s on 16 vCPUs (AMD EPYC).", "anneals by molecular dynamics, and relaxations with a learned potential, and not DFT (74 atoms): 107 s on one shared H100.", "relaxations with a learned potential, and not DFT (74 atoms): 1 s on one shared H100.", "rev-vdW-DF2 relaxation of a slab in our DFT code, 4 runs (74 atoms): 36 to 42 s each on 16 vCPUs (AMD EPYC).", "rev-vdW-DF2 single point on a slab in our DFT code, with a search for lower electronic states, 4 runs (74 to 80 atoms): 19 to 690 s each on 16 vCPUs (AMD EPYC, Intel Xeon).", "a search for a fragment's poses with the learned potential PET-MAD (69 atoms): 489 s on 16 vCPUs (AMD EPYC).", "a search for a step's saddles with the learned potential PET-MAD, 2 runs (70 to 80 atoms): 1,297 to 1,512 s each on 16 vCPUs (AMD EPYC, Intel Xeon).", "a search for a fragment's poses among spectators with the learned potential PET-MAD (79 atoms): 262 s on 16 vCPUs (Intel Xeon).", "rev-vdW-DF2 search for a saddle and its ends in our DFT code, with the learned potential PET-MAD choosing the steps (80 atoms): 1,574 s on 16 vCPUs (AMD EPYC).", "r²SCAN+rVV10 single point on a slab in our DFT code, with a search for lower electronic states, 2 runs (74 to 80 atoms): 116 to 425 s each on 16 vCPUs (AMD EPYC, Intel Xeon).", "optB88-vdW single point on a slab in our DFT code, with a search for lower electronic states, 2 runs (74 to 80 atoms): 38 to 90 s each on 16 vCPUs (AMD EPYC, Intel Xeon).", "RPBE single point on a slab in our DFT code, with a search for lower electronic states, 2 runs (74 to 80 atoms): 33 to 70 s each on 16 vCPUs (AMD EPYC, Intel Xeon).", "rev-vdW-DF2 force constants of an adsorbate by finite differences in our DFT code (80 atoms): 470 s on 16 vCPUs (AMD EPYC)."]}